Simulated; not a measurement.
{"formula": "TiRu", "space_group": "Pm-3m", "property": "core-level shift in X-ray photoemission", "of": {"line": "Ru 3d", "reference": "ruthenium, in space group 194"}, "method": {"name": "r²SCAN without spin–orbit coupling, with a core electron lifted to the Fermi level on one atom in a supercell of 32 atoms, and the valence electrons relaxed (ΔSCF). Our own script subtracts the reference crystal's result", "program": "VASP 6.6.1", "known_error": "In our tests on 43 lines of metals it missed the measured shifts by 0.3 eV on average, and Pd's and Pt's in intermetallics were about 0.6 too high."}, "notes": ["A positive shift is a higher binding energy than the reference's. The initial-state part is from the level's depth in the ground state, and the screening part is positive where the hole is screened less well than in the reference. Satellites, vibrations and surfaces are left out.", "The level's depth is from the crystal's own cell, and the screening part from two runs of the supercell with the same settings, with the hole and without. There the hole's atom is a species of its own, and the others may have softer PAW files.", "The reference was calculated at its measured structure."], "values": {"binding_energy_from_the_fermi_level_eV": 280.05, "binding_energy_shift_eV": 0.05, "initial_state_part_eV": -0.28, "screening_part_eV": 0.34, "counted_from": "the Fermi level", "reference_counted_from": "the Fermi level"}, "structure": {"cell": {"a": 3.066}, "sites": [["Ti", "1a", 0, 0, 0], ["Ru", "1b", 0.5, 0.5, 0.5]], "relaxed_in": "r²SCAN", "starting_structure": "a measured one from the Crystallography Open Database"}, "ground_state": {"method": "r²SCAN", "program": "our DFT code", "energy_above_hull_meV_per_atom": 0, "magnetic_order": "none"}, "run_times": {"this_property": ["VASP, r²SCAN ground state with its core levels, 2 runs (2 atoms): 33 s (6,750 k-points) and 35 s (9,216 k-points) on 16 vCPUs (AMD EPYC).", "VASP, r²SCAN ΔSCF core-level binding energy from a ground state and a core-hole run, 2 runs (4×4×4 k-mesh): 5.5 min (32 atoms) and 7.2 min (36 atoms) on 16 vCPUs (AMD EPYC).", "Together these used 3.7 vCPU-hours.", "Its runs, timed or not, include those on its reference."]}}